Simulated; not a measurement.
{"formula": "Ca2PdSnO6", "space_group": "P2_1/c", "property": "refractive index and optical absorption", "method": {"name": "r²SCAN by independent particles, moved to HSE06's gap, without excitons, local fields, phonons or spin–orbit coupling", "program": "dft", "known_error": "In our tests on 54 crystals with direct gaps over 1.2 eV, it missed the refractive index measured below the gap by 3% on average, while Abbe numbers were about a quarter too high, and absorption near the edge was often only half the measured."}, "notes": ["The onsets share the error of HSE06's gap. We have no test on such crystals, and in our tests on nine compounds of Pd, Pt or Ir without moments, none an oxide, fluoride or chloride, HSE06 missed the measured gap by 0.3 eV on average, either way.", "Coordinates of k are in the reciprocal axes of the conventional cell.", "The remaining notes are on the crystal's structure and ground state.", "The gap of an oxide of Zn, Cd, In or tetravalent Sn in r²SCAN is often half the real one."], "values": {"refractive_index_at_long_wavelengths": 2.39, "electronic_permittivity": 5.72, "refractive_index_at_589_nm": 2.59, "refractive_index_at_589_nm_by_polarisation": {"at 18° from a": 2.57, "at 17° from c": 2.59, "along b": 2.6}, "birefringence_at_long_wavelengths": 0.021, "birefringence_at_589_nm": 0.029, "abbe_number": null, "onset_of_direct_absorption_at_1_per_μm_eV": 2.8, "onset_above_band_gap_eV": 0.3, "onset_of_direct_absorption_at_10_per_μm_eV": 3.11, "direct_absorption_at_589_nm_per_μm": 0, "efficiency_of_an_ideal_solar_cell_0.5_μm_thick_by_direct_absorption_percent": 7.7}, "structure": {"cell": {"a": 5.449, "b": 5.621, "c": 9.441, "beta": 124.65}, "sites": [["Ca", "4e", 0.2328, 0.0581, 0.749], ["Pd", "2a", 0, 0, 0], ["Sn", "2d", 0.5, 0, 0.5], ["O", "4e", 0.1408, 0.2035, 0.4462], ["O", "4e", 0.2443, 0.7001, 0.4455], ["O", "4e", 0.3508, 0.0365, 0.2466]], "relaxed_in": "r²SCAN", "starting_structure": "a calculated one from the Alexandria database"}, "ground_state": {"method": "r²SCAN", "program": "dft", "energy_above_hull_meV_per_atom": 35, "magnetic_order": "none"}, "notes_on_the_results": {"notes": ["Every transition is moved up by 1.15 eV, which makes the least direct gap 2.50 eV, as in HSE06. That is also its band gap.", "The transition across r²SCAN's least direct gap, at the zone-boundary point k = (0.5, 0.5, −0.5), is forbidden or nearly so: its Kane energy 2|p|²/m is under 0.01 eV. The first transition at that point whose mean Kane energy is 1 eV or more lies 2.66 eV higher.", "Some polarisation reaches 1 per μm at 2.72 eV, and at 2.89 eV all of them do, a spread of 0.17 eV. The first polarisation lies nearly perpendicular to the ab plane and the last along a, 84° apart.", "Up to 9 eV, the mean ε₂, smoothed by 0.1 eV, has peaks of 11 at 4.1 eV and 4.2 at 5.9 eV.", "The mean index rises by 0.2139 from 656 to 486 nm, for an Abbe number of 7.4, which doesn't count, since the crystal absorbs at or near those wavelengths.", "Sunlight (AM1.5G) offers 6.2 mA/cm² above the band gap of 2.50 eV, of which a film 500 nm thick on a mirror, with no reflection at its front, absorbs 3.8. With only the radiative loss of a perfect absorber with that gap, a film's efficiency would be 7.7%."]}, "run_times": {"this_property": ["HSE06 single point (20 atoms, 64 k-points): 30 s on 16 vCPUs (AMD EPYC).", "r²SCAN single point with independent-particle optics (20 atoms, 72 k-points, 36-point k-mesh for the optics, 173 bands, k·p interpolation between the k-points): 84 s on 4 vCPUs (AMD EPYC).", "r²SCAN single point with independent-particle optics (20 atoms, 72 k-points, 1 k-point for the optics, 56 empty bands): 28 s on 4 vCPUs (AMD EPYC).", "Together these used 15 vCPU-minutes."]}}